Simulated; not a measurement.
{"formula": "CaBi6V4O20", "space_group": "P-1", "property": "point defect", "of": {"defect": "Co on V's site", "site": ["V", "2i", 0.3363, 0.3845, 0.2543]}, "method": {"name": "HSE06 supercell at one k-point, with the atoms held where r²SCAN left them after a search in PBEsol, and corrected for its size", "program": "VASP 6.6.1, with our DFT code for the band gap and the permittivities, and pydefect 0.10.1 for the correction", "known_error": "Twelve levels of V to Ni in five semiconductors, none an oxide or halide, lay 0.2 eV too near the valence band on average and up to 0.75."}, "notes": ["Only the nearest neighbours are listed, so longer bonds may be left out.", "The remaining notes are on the crystal's structure and ground state.", "With spin–orbit coupling a gap in r²SCAN is usually too narrow, so it needn't be nearer the real one than the gap without."], "caution": "Some of these results are doubtful; see the notes after them.", "values": {"host_band_gap_eV": 3.98, "stable_charges": null, "transition_levels": [{"charges": "+2/+1", "above_valence_band_eV": null, "below_conduction_band_eV": null}, {"charges": "+1/0", "above_valence_band_eV": 0.3, "below_conduction_band_eV": 3.68}, {"charges": "0/-1", "above_valence_band_eV": 0.66, "below_conduction_band_eV": 3.32}, {"charges": "-1/-2", "above_valence_band_eV": 1.56, "below_conduction_band_eV": 2.42}, {"charges": "-2/-3", "above_valence_band_eV": 3.03, "below_conduction_band_eV": 0.95}, {"charges": "-3/-4", "above_valence_band_eV": 3.67, "below_conduction_band_eV": 0.31}]}, "structure": {"cell": {"a": 7.069, "b": 7.882, "c": 9.441, "alpha": 106.35, "beta": 94.35, "gamma": 112.91}, "sites": [["Ca", "1a", 0, 0, 0], ["Bi", "2i", 0.1975, 0.7113, 0.6714], ["Bi", "2i", 0.3491, 0.1334, 0.5214], ["Bi", "2i", 0.4205, 0.7896, 0.0699], ["V", "2i", 0.0553, 0.2704, 0.7635], ["V", "2i", 0.3363, 0.3845, 0.2543], ["O", "2i", 0.0611, 0.8052, 0.4214], ["O", "2i", 0.0961, 0.2243, 0.2652], ["O", "2i", 0.1181, 0.8355, 0.1341], ["O", "2i", 0.1653, 0.5232, 0.8351], ["O", "2i", 0.2462, 0.1882, 0.7595], ["O", "2i", 0.3366, 0.9094, 0.8939], ["O", "2i", 0.3449, 0.2925, 0.0697], ["O", "2i", 0.3565, 0.6188, 0.3082], ["O", "2i", 0.4488, 0.9651, 0.6286], ["O", "2i", 0.4675, 0.6226, 0.6332]], "relaxed_in": "r²SCAN", "starting_structure": "a calculated one from the Materials Cloud three-dimensional crystals database, as copied in the data set Massive Atomic Diversity"}, "ground_state": {"method": "r²SCAN", "program": "our DFT code", "energy_above_hull_meV_per_atom": 0, "magnetic_order": "none"}, "notes_on_the_results": {"notes": ["Charges from +2 to −4 were calculated, in a supercell of 93 atoms whose images lie 10.5 Å apart. There, at one mean-value k-point, away from Γ, VASP relaxed 38 defect structures with PBEsol, and then, with r²SCAN, the best at each charge that the defect held. A relaxation stops, often at its first step in the second functional, once it is predicted to gain under 4 meV more in the first or 8 meV in the second, and that gain is counted. One that runs out of steps may have up to 50 meV left. The size correction (after Kumagai and Oba) uses a static permittivity of 23 to 79 by axis. Of two sites it is on the one that is lowest at a charge of −2, by 0.01 eV in PBEsol. Its other charges were started only there, and on another site its levels may differ.", "VASP then ran HSE06 on seven of the defect's structures and on the perfect cell, with the atoms held. Those are the states that were stable in r²SCAN or might become so, with any other spin that lay lowest in PBEsol but that neither of the two could hold, and the hybrid hasn't tested any other charge. The valence-band top is the perfect cell's highest level, moved by r²SCAN's step from its k-point to the true top, and the gap of 4.0 eV is HSE06's by our DFT code. These values leave out spin–orbit coupling, which narrows the ground state's gap by 0.16 eV.", "A carrier is widely spread in the hybrid. In so small a cell its exchange with itself and the size correction then make its level too deep, so that isn't settled.", "As the Fermi level rises through the gap, the defect's charge seems to go from +2 to +1, then 0, then −1, then −2, then −3, then −4. (+2/+1) isn't settled, and came out 0.10 eV above the valence-band top and 3.88 eV below the conduction-band bottom. (+1/0) lies 0.30 eV above the valence-band top and 3.68 eV below the conduction-band bottom. (0/−1) lies 0.66 eV above the valence-band top and 3.32 eV below the conduction-band bottom. (−1/−2) lies 1.56 eV above the valence-band top and 2.42 eV below the conduction-band bottom. (−2/−3) lies 3.03 eV above the valence-band top and 0.95 eV below the conduction-band bottom. (−3/−4) lies 3.67 eV above the valence-band top and 0.31 eV below the conduction-band bottom.", "Counting from the valence-band top, the study from r²SCAN's energies, in the same gap, has (+2/+1) at 0.54 eV; (+1/0) at 0.76 eV; (0/−1) at 1.20 eV; (−1/−2) at 2.16 eV; (−2/−3) at 3.27 eV.", "At a charge of −2, with four unpaired electrons and 79% of the atoms' spin on one Co, it has 4 O at 1.83 to 1.86 Å, where V had 4 O at 1.71 Å. At a charge of −3, with three unpaired electrons and 90% of the atoms' spin on one Co, it has 4 O at 1.90 to 1.99 Å, where V had 4 O at 1.71 Å, and one O atom has moved 1.4 Å off its site. At a charge of −1, with five unpaired electrons and 67% of the atoms' spin on one Co, it has 4 O at 1.79 Å, where V had 4 O at 1.71 Å. At a charge of −4, with two unpaired electrons and 90% of the atoms' spin on one Co and one V, it has 4 O at 1.85 to 1.93 Å, where V had 4 O at 1.71 Å, and lies 0.3 Å off the site, and one O atom has moved 1.5 Å off its site. At a charge of 0, with four unpaired electrons and 67% of the atoms' spin on one Co, it has 4 O at 1.73 Å, where V had 4 O at 1.71 Å.", "At a charge of −3, HSE06 leaves a force of 0.8 eV/Å, net of any in the perfect cell, on an atom, so that state might gain up to some tenths of an eV by relaxing. At a charge of +2 a carrier has a wide orbital, which in so small a cell gains up to 0.10 eV too much by exchange with itself, so it may be bound that much less.", "Where Co has a partly filled d or f shell, its levels are less sure, since its structures and spins come from semilocal functionals, and a hybrid too can misplace such a shell. That near the valence-band top, and at so high a charge, (+2/+1) may not lie in the gap at all, given the error of the correction for the cell's size.", "In r²SCAN another spin lay about as low at a charge of +1. The hybrid may not have been run with that spin, so such a charge may be more stable than it seems here.", "In the study in r²SCAN, the last electron at a charge of −4 is bound hardly more deeply, if at all, than one that traps itself in the perfect crystal, which gains 0.64 eV with its self-interaction avoided. So it may belong or pass to the host, and that charge may not be stable. In such a compound of Bi and V, HSE06's gap may be too wide as well as too narrow, and the levels' depths err with it.", "The remaining notes are on the crystal's structure and ground state.", "The ground state's band edges weren't searched for again with spin–orbit coupling, so its gap with that may be too wide.", "Without spin–orbit coupling, a wide gap in r²SCAN of an oxide of Bi is typically within about 10% of the measured edge of absorption."]}, "run_times": {"this_property": ["Our DFT code, r²SCAN single point (31 atoms, 24 k-points): 11 s on 16 vCPUs (AMD EPYC).", "Our DFT code, HSE06 single point with band energies (31 atoms, 18 k-points, bands at 4 k-points): 3.7 min on 16 vCPUs (AMD EPYC).", "Our DFT code, r²SCAN single point with band energies (31 atoms, 48 k-points, bands at 4 k-points): 14 s on 16 vCPUs (AMD EPYC).", "Our DFT code, r²SCAN DFPT Γ-point phonons, permittivity and Born charges with their ground state (31 atoms, 24 k-points, further k-points of its own for the field's response): 2.0 min on 16 vCPUs (AMD EPYC).", "Our DFT code, r²SCAN DFPT Γ-point phonons with their ground state (31 atoms, 100 k-points): 6.3 min on 16 vCPUs (AMD EPYC).", "pydefect, finite-size charge corrections, 48 runs: 2 to 3 s each on 4 vCPUs, summing to 2.0 min.", "Its runs, timed or not, include those on the perfect crystal, and the semilocal search for the defect's structures."]}}